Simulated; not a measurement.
{"formula": "CdOH", "space_group": "C2/m", "property": "refractive index and optical absorption", "method": {"name": "r²SCAN+rVV10 by independent particles, moved to HSE06's gap, without excitons, local fields, phonons or spin–orbit coupling", "program": "dft", "known_error": "In our tests on 54 crystals with direct gaps over 1.2 eV, it missed the refractive index measured below the gap by 3% on average, while Abbe numbers were about a quarter too high, and absorption near the edge was often only half the measured."}, "notes": ["Local fields would lower the index and the absorption most for light polarised perpendicular to its layers. In our tests on four layered semiconductors, that index less the one within the layers was 0.2 to 0.6 too high, so a large birefringence may be half the real one, and a small one many times too small or of the wrong sign.", "The onsets share the error of HSE06's gap. In our tests on 31 oxides and halides of Zn, Cd, Ga, In, Ge, Sn or Sb, HSE06's gap was nearly always narrower than the measured one, by 0.55 eV on average.", "Coordinates of k are in the reciprocal axes of the conventional cell.", "The remaining notes are on the crystal's structure and ground state.", "The gap of an oxide of Zn, Cd, In or tetravalent Sn in r²SCAN+rVV10 is often half the real one."], "caution": "Some of these results are doubtful; see the notes after them.", "values": {"refractive_index_at_long_wavelengths": 2.24, "electronic_permittivity": 5.03, "refractive_index_at_589_nm": 2.47, "refractive_index_at_589_nm_by_polarisation": {"at 15° from a": 2.41, "along b": 2.42, "at 11° from c": 2.57}, "birefringence_at_long_wavelengths": 0.092, "birefringence_at_589_nm": 0.161, "abbe_number": null, "onset_of_direct_absorption_at_1_per_μm_eV": 2.84, "onset_above_band_gap_eV": 1.85, "onset_of_direct_absorption_at_10_per_μm_eV": 3.25, "direct_absorption_at_589_nm_per_μm": 0, "efficiency_of_an_ideal_solar_cell_0.5_μm_thick_by_direct_absorption_percent": 1.6}, "structure": {"cell": {"a": 11.684, "b": 3.547, "c": 4.276, "beta": 115.49}, "sites": [["Cd", "4i", 0.1027, 0, 0.2986], ["O", "4i", 0.3071, 0, 0.3416], ["H", "4i", 0.3209, 0, 0.1347]], "relaxed_in": "r²SCAN+rVV10", "starting_structure": "a calculated one from the Alexandria database"}, "ground_state": {"method": "r²SCAN+rVV10", "program": "dft", "energy_above_hull_meV_per_atom": 72, "magnetic_order": "none"}, "notes_on_the_results": {"notes": ["Every transition is moved up by 0.68 eV, which makes the least direct gap 2.83 eV, as in HSE06. The band gap in HSE06 is 0.99 eV, and without phonons nothing is absorbed between the two.", "The transition across r²SCAN+rVV10's least direct gap, at the zone-boundary point k = (1, 0, 0), is allowed: its Kane energy 2|p|²/m is 4.15 eV, as a mean over polarisations.", "Some polarisation reaches 1 per μm at 2.83 eV, and at 3.51 eV all of them do, a spread of 0.68 eV. The first polarisation lies perpendicular to the bc plane and the last along b, 90° apart.", "Up to 10 eV, the mean ε₂, smoothed by 0.1 eV, has a peak of 11 at 3.6 eV.", "The mean index rises by 0.2391 from 656 to 486 nm, for an Abbe number of 6.1, which doesn't count, since with phonons the crystal would absorb some of that light across its indirect gap.", "Sunlight (AM1.5G) offers 48.7 mA/cm² above the band gap of 0.99 eV, of which a film 500 nm thick on a mirror, with no reflection at its front, absorbs 2.8 by direct transitions. With only the radiative loss of a perfect absorber with that gap, a film's efficiency would be 1.6%. With so indirect a gap a real film also absorbs with a phonon's help, as silicon does, and could be far more efficient."]}, "run_times": {"this_property": ["HSE06 single point with band energies (6 atoms, 243 k-points, bands at 4 k-points): 13 s on 16 vCPUs (Intel Xeon).", "r²SCAN+rVV10 single point with independent-particle optics (6 atoms, 392 k-points, 196-point k-mesh for the optics, 46 bands, k·p interpolation between the k-points): 40 s on 4 vCPUs (Intel Xeon).", "r²SCAN+rVV10 single point with independent-particle optics (6 atoms, 392 k-points, 1 k-point for the optics, 10 empty bands): 21 s on 4 vCPUs (Intel Xeon).", "Together these used 7.5 vCPU-minutes."]}}